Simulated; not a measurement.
{"formula": "ZnIn2Bi", "space_group": "R3m", "property": "relaxed structure and formation energy", "method": {"name": "r²SCAN+rVV10", "program": "dft"}, "notes": ["A learned potential took the relaxation's first steps, and DFT finished it. No distortion of lower symmetry was looked for, except any that an order of spins or orbitals brings, so the crystal may be unstable against one.", "The values with spin–orbit coupling rest on a further run, with no atom moved. All the others leave it out.", "The hull is built from a list of measured and predicted phases of these elements, in the same method. Most of those were relaxed by a learned potential and then loosely by DFT, which in a few left the potential's cell as it was.", "Without spin–orbit coupling, which lowers free atoms of Tl, Pb, Bi and Po, the cohesive energy is too high.", "The states at the Fermi level are averaged over about 0.1 eV.", "A label such as In1 counts that element's sites, in the structure's order.", "The formation energy is relative to hcp Zn, fcc In and rhombohedral Bi.", "Our list of phases has no other structure of this formula, so none was compared."], "values": {"formation_energy_eV_per_atom": 0.074, "energy_above_hull_meV_per_atom": 94, "cohesive_energy_eV_per_atom": 2.31, "band_gap_eV": 0.0, "states_at_fermi_level_per_eV_per_atom": 0.38, "unenhanced_sommerfeld_coefficient_mJ_per_K2_per_mol_of_atoms": 0.89, "density_g_per_cm3": 8.05, "volume_Å3_per_atom": 26.0, "magnetic_order": "none", "formation_energy_with_spin_orbit_eV_per_atom": 0.069, "band_gap_with_spin_orbit_eV": 0.0, "states_at_fermi_level_with_spin_orbit_per_eV_per_atom": 0.39, "dimensions_of_bonding": 3, "is_polar": true, "nearest_neighbours_Å": {"Zn–In": 2.82, "Zn–Bi": 2.99}, "neighbours": {"Zn": "6 In at 2.82 Å and 1 Bi at 2.99 Å", "In1": "3 Zn at 2.82 Å, 3 Bi at 3.21 Å and 3 In at 3.51 Å", "In2": "3 Zn at 2.82 Å, 3 Bi at 3.12 Å and 3 In at 3.51 Å", "Bi": "1 Zn at 2.99 Å and 6 In (3 at 3.12 and 3 at 3.21 Å)"}, "lowest_mixture_of_other_formulas": [{"formula": "InBi", "space_group": "F-43m", "share_of_atoms": 0.5, "formation_energy_eV_per_atom": -0.04, "structure_is_from": "the Materials Project"}, {"formula": "ZnIn2", "space_group": "Fm-3m", "share_of_atoms": 0.375, "formation_energy_eV_per_atom": 0.0, "structure_is_from": "Alexandria"}, {"formula": "Zn", "share_of_atoms": 0.125}], "energy_above_that_mixture_meV_per_atom": 94}, "structure": {"cell": {"a": 4.415, "c": 18.485}, "sites": [["Zn", "3a", 0, 0, 0], ["In", "3a", 0, 0, 0.399], ["In", "3a", 0, 0, 0.6017], ["Bi", "3a", 0, 0, 0.8382]], "relaxed_in": "r²SCAN+rVV10", "before_relaxation": {"source": "a calculated one from the Alexandria database", "space_group": "R3m", "cell": {"a": 4.541, "c": 18.566}, "sites": [["Zn", "3a", 0, 0, 0], ["In", "3a", 0, 0, 0.4003], ["In", "3a", 0, 0, 0.5988], ["Bi", "3a", 0, 0, 0.8355]]}}, "notes_on_the_results": {"notes": ["The InBi in the mixture lies 13 meV per atom below a measured form, which is in space group P4/nmm (COD 9008957).", "No lower state came from starting with parallel or opposed spins."], "on_the_method": {"known_error": "On compounds with a large volume per atom in our tests, it missed measured formation enthalpies by 0.06 eV per atom and volumes by 1.7% on average. Its competing phases and elements may have used any of our builds. Put on one zero, their energies agreed within 0.13 meV per atom in nine of ten, but about one magnetic run in fifty ended in another state."}}, "run_times": {"relaxation_and_ground_state": ["The learned potential PET-MAD, first guess at the structure, which DFT may not use (4 atoms): 19 s on 4 vCPUs (AMD EPYC).", "r²SCAN+rVV10 single point, 7 runs: from 7 s (4 atoms, 338 k-points, light settings) to 14 s (8 atoms, 169 k-points, spin-polarised, light settings) on 4 vCPUs (Intel Xeon), summing to 68 s.", "r²SCAN+rVV10 single point, 2 runs (8 atoms, spin-polarised, light settings): 9 s (196 k-points) and 10 s (160 k-points) on 16 vCPUs (Intel Xeon).", "r²SCAN+rVV10 relaxation (4 atoms, 392 k-points, 5 steps): 20 s on 4 vCPUs (Intel Xeon).", "r²SCAN+rVV10 relaxation (4 atoms, 2,646 k-points, 6 steps): 28 s on 16 vCPUs (Intel Xeon).", "r²SCAN+rVV10 single point with band energies (4 atoms, 500 k-points, bands at 278 k-points): 22 s on 4 vCPUs (Intel Xeon).", "r²SCAN+rVV10 single point with density of states (4 atoms, 1,600 k-points): 11 s on 16 vCPUs (Intel Xeon).", "r²SCAN+rVV10+SOC single point with density of states (4 atoms, 1,600 k-points): 27 s on 16 vCPUs (Intel Xeon).", "Together these used 31 vCPU-minutes."]}}